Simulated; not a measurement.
{"formula": "ScP5", "space_group": "P2_1/m", "property": "dielectric response", "method": {"name": "r²SCAN perturbation theory, at 0 K", "program": "dft", "known_error": "In our tests against measurements, in r²SCAN, electronic permittivities over 5, in transition metals' compounds, were typically 16% too high (12 crystals), and static ones under 20 in those compounds were 13% off (10, mostly measured at room temperature)."}, "notes": ["In our tests on crystals that have gaps under 1.5 eV and no Pb or Bi, the electronic permittivity was up to 40% off.", "The indices and the reflectance, at normal incidence, hold well below the gap and above the vibrations, and the polarisability is by Clausius and Mossotti's relation. A single permittivity is a mean over directions, and the single index and the reflectance follow from the mean electronic permittivity. The principal indices are listed lowest first, and the birefringence is their spread.", "Tensors have x along a and y in the plane of a and b, and a Born tensor is that of the atom at its site's listed position, with a row for each direction of the field. An element's sites are numbered in the structure's order.", "The listed frequencies are harmonic, at Γ and transverse, with each degenerate set given once. Stability away from Γ wasn't calculated."], "caution": "Some of these results are doubtful; see the notes after them.", "structure": {"cell": {"a": 4.824, "b": 9.172, "c": 5.213, "beta": 103.18}, "sites": [["Sc", "2e", -0.0054, 0.25, 0.3465], ["P", "2e", 0.2624, 0.25, 0.8835], ["P", "4f", 0.2778, 0.5273, 0.4045], ["P", "4f", 0.3825, 0.5949, 0.04]], "relaxed_in": "r²SCAN", "starting_structure": "a calculated one, made by putting other elements into a structure from the Materials Project or the Crystallography Open Database and relaxing it with the learned potential PET-OMat"}, "values": {"static_permittivity": 15.8, "electronic_permittivity": 13.9, "ionic_permittivity": 1.87, "refractive_index": 3.73, "principal_refractive_indices": [3.649, 3.681, 3.855], "birefringence": 0.206, "reflectance_below_the_gap": 0.333, "electronic_polarisability_Å3_per_formula_unit": 21.8, "static_permittivity_tensor": [[17.3, 0, -0.8], [0, 15.6, 0], [-0.8, 0, 14.5]], "electronic_permittivity_tensor": [[14.6, 0, -0.6], [0, 13.6, 0], [-0.6, 0, 13.6]], "born_charges_e": [{"site": "Sc", "mean": 2.29, "tensor": [[2.69, 0, 0.11], [0, 2.38, 0], [0.23, 0, 1.81]]}, {"site": "P1", "mean": -0.93, "tensor": [[-1.11, 0, 0.18], [0, -0.83, 0], [0.49, 0, -0.85]]}, {"site": "P2", "mean": -0.99, "tensor": [[-0.8, -0.28, 0.48], [-0.1, -1.37, -0.37], [0.2, -0.04, -0.81]]}, {"site": "P3", "mean": 0.31, "tensor": [[0.01, 0.56, -0.62], [0.54, 0.59, 0.36], [-0.56, 0.12, 0.33]]}], "infrared_active_frequencies_cm-1": [119, 141, 171, 180, 180, 191, 216, 244, 253, 258, 289, 432, 446, 473, 483], "permittivity_that_each_adds": [0.05, 0.0, 0.0, 0.0, 0.74, 0.02, 0.07, 0.11, 0.5, 0.03, 0.18, 0.06, 0.01, 0.0, 0.09], "other_optical_frequencies_cm-1": [132, 147, 165, 206, 216, 248, 255, 279, 294, 309, 411, 438, 442, 449, 469, 487, 492, 511], "highest_polar_longitudinal_frequency_cm-1": 488}, "ground_state": {"method": "r²SCAN", "program": "dft", "energy_above_hull_meV_per_atom": 44, "magnetic_order": "none"}, "notes_on_the_results": {"notes": ["The k-mesh may be coarse for the vibrations. It wasn't refined further, since a small error in their forces would change the static permittivity by under 4%.", "The least direct gap is only 0.86 eV in r²SCAN, whose gaps are usually too narrow, so the electronic permittivity and the figures that grow with it may be too large. In our tests r²SCAN's ε∞ was 7% above measurement in GaAs, but 29% in Cu₂O, whose band edge has d states.", "Of the 1.87 that the ions add to the mean permittivity, 0.74 comes from the vibration at 180 cm⁻¹ (kinetic energy 66% Sc and 34% P), 0.50 from that at 253 cm⁻¹ (55% Sc and 45% P) and 0.18 from that at 289 cm⁻¹ (72% P and 28% Sc). The polar vibrations' mean frequency, weighted by what each adds and taken over inverse squares, is 219 cm⁻¹. That leaves out those under 180 cm⁻¹, which together add only 0.05.", "The lowest optical vibration's kinetic energy is 100% P, and the highest one's 100% P.", "The structure's symmetry forbids piezoelectricity.", "The remaining notes are on the crystal's structure and ground state.", "In r²SCAN, a gap as narrow as this crystal's is often half the real one, or less."]}, "run_times": {"this_property": ["r²SCAN DFPT Γ-point phonons, permittivity and Born charges with their ground state (12 atoms, 100 k-points, further k-points of its own for the field's response): 58 s on 16 vCPUs (AMD EPYC)."]}}